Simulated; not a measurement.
{"formula": "Sr2NiPtO6", "space_group": "C2/m", "property": "magnetic moments under pressure", "method": {"name": "r²SCAN+U (U = 2.4 eV on Ni), from cells of slightly less and more volume with the shape and atoms relaxed, at 0 K", "program": "dft", "known_error": "In our tests of r²SCAN on three strongly magnetic metals, the net moment's fall with pressure was within 12% of the measured one in two of them, but three times too small in YFe₂, and in 29 crystals whose d ln m/d ln V was 1 or more, another meta-GGA found no magnetic order in half, and typically differed by a factor of two in the rest."}, "notes": ["The values leave out spin–orbit coupling.", "The remaining notes are on the crystal's structure and ground state.", "The magnetic orders were compared without spin–orbit coupling, which is strong on Pt, and can change which is lowest.", "r²SCAN+U can choose the wrong magnetic order, or give one to a crystal that really has none."], "caution": "The crystal's structure or ground state is in some doubt; see the notes after the results.", "values": {"log_moment_slope_with_log_volume": 0.01, "hydrostatic_bulk_modulus_GPa": 146}, "structure": {"cell": {"a": 9.639, "b": 5.543, "c": 5.65, "beta": 125.75}, "sites": [["Sr", "4i", 0.2508, 0, 0.747], ["Ni", "2a", 0, 0, 0], ["Pt", "2d", 0, 0.5, 0.5], ["O", "4i", 0.2547, 0, 0.191], ["O", "8j", 0.0337, 0.2539, 0.2913]], "relaxed_in": "r²SCAN+U (U = 2.4 eV on Ni)", "starting_structure": "a calculated one from the Open Quantum Materials Database"}, "ground_state": {"method": "r²SCAN+U", "program": "dft", "energy_above_hull_meV_per_atom": 42, "magnetic_order": "ferromagnetic", "kind_of_order_is_decided_in_this_method": false}, "notes_on_the_results": {"notes": ["With 2% less and more volume (steps of 0.02 in ln V), and the shape and atoms relaxed, in the same magnetic order, the pressure changes by +3.05 and −2.78 GPa, which is a bulk modulus of 146 GPa. Each 1% of volume changes a by 0.32%, b by 0.37% and c by 0.28%, and the angles too.", "The integral of the spin density's size, which is 0.41 μB per atom, changes by −0.02% when squeezed and by +0.02% when stretched, so d ln m/d ln V is 0.01. The net moment doesn't change.", "The remaining notes are on the crystal's structure and ground state.", "The crystal's relaxation began in space group P-1 with 10 atoms in the primitive cell, and ended within 0.03 Å of the higher symmetry of space group C2/m.", "The magnetic order is undecided, since the lowest states are too close to rank with confidence.", "The crystal comes out as a metal with its U, which suits insulators: a U favours moments, and an order of charges or orbitals that would open a gap can be missed."]}, "run_times": {"this_property": ["r²SCAN+U relaxation in a fixed cell, 9 runs (10 atoms, 9×9×9 k-mesh, spin-polarised): from 36 s (1 step) to 97 s (5 steps) on 16 vCPUs (AMD EPYC), summing to 9.5 min."]}}